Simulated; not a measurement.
{"property": "capture of carriers at a defect's level", "host": "wurtzite AlN", "formula": "AlN", "space_group": "P6_3mc", "defect": "Ga on a site of Al next to an interstitial N", "symbol": "Ga_Al–N_i", "level": "(+1/0)", "series": ["Capture at the levels of Ga_Al–N_i in wurtzite AlN", "Capture at the (+1/0) level of Ga_Al in wurtzite AlN, alone and with a neighbouring defect", "Capture at the (+1/0) level of N_i in wurtzite AlN, alone and with a neighbouring defect"], "method": "Every value is calculated by DFT, and not measured, in our plane-wave PAW DFT code. Each is under its method's name: the screened hybrid HSE06; DD-r²SCAN, which is r²SCAN with a share of 1/ε∞ = 0.236 of unscreened exact exchange; the middle-range hybrid HISS; or plain r²SCAN, whose gap is too narrow. The cell has 160 sites, on r²SCAN's lattice, with one mean-value k-point and smooth cutoffs centred on 480 eV (HSE06 and HISS) and 510 eV (DD-r²SCAN and r²SCAN). Each charge's start came from a search of many sites, shapes and spins in r²SCAN and HSE06, on an earlier build. HSE06 relaxed those starts. To find two states that a downhill path joins, one charge's structure is then given the other charge and relaxed. Each method relaxed both states at those spins, and followed each along the line through the minima, with closed shells kept unpolarised. Lower electronic states were searched for at both minima's structures, and not at the other points. The points take a looser SCF tolerance than the default, which moved a test's energy by under 0.2 meV. Where the carrier leaves its orbital on the defect, the difference of the two curves is extended as a straight line. Levels have Kumagai and Oba's correction (Phys. Rev. B 89, 195205), and count from that method's own band edges. The ions beyond the cell are added, as a second vibration that a point charge displaces, to the relaxation energies, Huang–Rhys factors, light, barriers and cross-sections. Cross-sections follow Alkauskas, Yan and Van de Walle (Phys. Rev. B 90, 075202), on each method's anharmonic curves. All take HSE06's electron–phonon coupling with the bands within 26 meV of the edge, uncorrected for the cell's charge, and a point charge's Sommerfeld factor at HSE06's harmonic mean mass. That analysis is by our own code. There is no spin–orbit coupling, dispersion term, vibrational entropy or narrowing of the gap by vibrations.", "lab_check": {"result": "This kind missed most of the marks that were set before it was compared with measurements. Only its levels passed. The figures are HSE06's, mostly for Si, Ge and GaN, and no gate oxide or silicon nitride was checked.", "levels": "Passed in HSE06 and DD-r²SCAN, and missed in the other two. 55 of 57 were found, and missed by 0.13 eV on average (10% of the gap), and by up to 0.67. DD-r²SCAN's missed by 0.13, HISS's by 0.18 and r²SCAN's by 0.28. Differences within a host missed by 0.14 eV, which is 90% of their mean size, though those over 0.2 eV had the right sign in 93% of pairs. The only three in oxides (Ga₂O₃ and ZnO) were all about 0.4 eV too shallow (34 to 71% of their depth). HSE06's gaps of GaN and AlN are 8% too narrow, and the other hybrids' 5 to 16% too wide. Oxides' gaps may be further off.", "relaxation_energies": "Missed. 20 were too large by 0.17 eV on average (53% of the measured mean), as an offset and not a factor, and the other hybrids' were larger still. In GaN about 0.07 eV of that comes from how the measured ones are defined. Changes within a host were good to 28%, and those over 0.1 eV had the right sign in 96% of pairs. Ten phonon energies were 37% too low, largely as they leave out the ions beyond the cell.", "light": "Missed. All 16 energies were too low, by 0.45 eV on average (17%; DD-r²SCAN's missed by 12% and HISS's by 11%) and by up to 1.3 in ZnO, though changes over 0.2 eV within a host all had the right sign. Ten widths in GaN were within 11% on average, but their order was unreliable.", "cross_sections": "Missed badly. 30 of 44 got a value. The 16 that release under three times their relaxation energy were off by a median factor of 10, and by up to 10⁵. The other 14 were off by a median factor of about 6,000, and by up to 10¹⁰ or more, nearly all too low, as were all 7 at attractive centres.", "barriers": "Missed. The cross-sections' own had a value for only 11, which missed by 0.02 eV on average, or as much as their size. Of the 16 classical barriers on the curves, 8 were under 0.1 eV, and the rest were 0.12 to 2.3 eV. So a high barrier or a small cross-section here doesn't show that the real capture is slow."}, "known_error": "A random sample, of 69 levels of 25 defects, was repeated in HSE06 in a cell about twice as large, at one k-point. In gaps over 2 eV the levels moved by 0.3% of the gap on average, the relaxation energies by 1.5% of their mean and the barriers by 5% of theirs. In narrower gaps those were 1.3%, 7% and 27%, the last mostly in a few cases. Cross-sections typically moved under twofold, but at worst by over 10⁵ (in Ge). By the later, fuller set of those repeats, about one in nine distances between the minima, and one in seven Huang–Rhys factors, moved by 10% or more. Searching 26 crossings in all coordinates changed their barriers by about 20% of their mean, and lowered 5 by over 0.1 eV. In a small cell, VASP's HSE06 repeated 172 sums of the two relaxation energies to 0.3% of their mean in the wider gaps, and to 0.5% in the narrower. In one more it ended in another electronic state, and was 55% higher. A barrier that rests on an extended curve is rough. Searching 61 defects again, with three times the random moves, found a lower state at 7 of their 183 stable charges (4%).", "definitions": "Q is the mass-weighted distance along the straight line from the higher charge's minimum (x = 0) to the lower's (x = 1). A charge's relaxation energy is its energy at the other's structure above its own minimum. Its phonon energy is from the cell's curvature along Q about that minimum, and its Huang–Rhys factor counts the phonons in its relaxation. A barrier on the curves is the least classical energy at which the two states meet, with the carrier at its band's edge. Tunnelling or a crossing off the line can make a real activation energy far lower, and a repulsive centre's field adds to it. Marcus's is (released − λ)²/4λ, for the mean relaxation energy λ, where the two are within twofold. A capture is inverted if it releases more than the final charge's relaxation energy. Light's energies are vertical ones, between the level and that band's edge. They're given where they lie in the gap and both charges keep the carrier on the defect, and don't show that it glows. A width is at half height, for a Gaussian. It takes one vibration along the line for all those in the cell, and so is narrower than they would give wherever soft and stiff ones both take part. A cross-section is for direct capture by many phonons alone, into one final structure, and is the coefficient over √(3kT/m), with the density-of-states mass. It leaves out capture through excited or hydrogen-like states, other vibrations, Auger capture and light, so a real one can be far larger. The carrier is taken to be in its band, though many oxides trap holes by themselves. A host's atom between the sites, with an empty site beside it, has sometimes just swung aside by about 1 Å, with its bonds whole. A small v is a vacancy.", "notes_with_values_in_HSE06_unless_they_name_another_method": ["Some of these results are doubtful; see the notes after them."], "band_gap_eV": {"HSE06": 5.59, "DD-r²SCAN": 6.65, "HISS": 6.62, "r²SCAN": 4.91}, "level_above_valence_band_eV": {"HSE06": 2.31, "DD-r²SCAN": 2.86, "HISS": 2.76, "r²SCAN": 1.79}, "distance_between_the_minima_u½Å": {"HSE06": 2.28, "DD-r²SCAN": 2.24, "HISS": 2.21, "r²SCAN": 2.28}, "longest_move_of_an_atom_Å": {"HSE06": 0.37, "DD-r²SCAN": 0.36, "HISS": 0.35, "r²SCAN": 0.37}, "part_of_each_relaxation_energy_from_ions_beyond_the_cell_eV": 0.2, "states": [{"charge": 1, "net_spin_μB": 2, "structure_in_HSE06": "One Ga lies 0.31 Å from a 4-fold site of Al, with 4 N at 1.89 to 1.96 Å. One N lies 0.63 Å from a 4-fold site of N, with 1 N at 1.26 Å, 1 Al at 1.90 Å and 1 Ga at 1.96 Å. Those two atoms are 1.96 Å apart. Of the host's other atoms, these have drawn apart: Al–N from 1.90 to 2.72 Å.", "relaxation_energy_eV": {"HSE06": 1.3, "DD-r²SCAN": 1.38, "HISS": 1.42, "r²SCAN": 1.21}, "phonon_energy_meV": {"HSE06": 42, "DD-r²SCAN": 44, "HISS": 45, "r²SCAN": 41}, "Huang_Rhys_factor": {"HSE06": 28.0, "DD-r²SCAN": 29.0, "HISS": 29.0, "r²SCAN": 26.0}}, {"charge": 0, "net_spin_μB": 1, "structure_in_HSE06": "One Ga lies 0.31 Å from a 4-fold site of Al, with 4 N at 1.88 to 1.93 Å. One N lies 0.81 Å from a 4-fold site of N, with 1 N at 1.35 Å and 3 Al at 1.83 to 2.20 Å. Those two atoms are 2.51 Å apart. Of the host's other atoms, these have drawn apart: Al–N from 1.89 to 2.55 Å and N–Al from 1.89 to 2.52 Å.", "relaxation_energy_eV": {"HSE06": 1.13, "DD-r²SCAN": 1.17, "HISS": 1.19, "r²SCAN": 1.08}, "phonon_energy_meV": {"HSE06": 45, "DD-r²SCAN": 46, "HISS": 47, "r²SCAN": 45}, "Huang_Rhys_factor": {"HSE06": 22.0, "DD-r²SCAN": 23.0, "HISS": 23.0, "r²SCAN": 21.0}}], "electron_capture": {"reaction": "Ga_Al–N_i(+1) + e⁻ → Ga_Al–N_i(0)", "centre": "attractive", "energy_released_eV": {"HSE06": 3.29, "DD-r²SCAN": 3.79, "HISS": 3.86, "r²SCAN": 3.12}, "barrier_on_the_curves_eV": {"DD-r²SCAN": "over 2.5", "HISS": "over 2.5"}, "Marcus's_barrier_eV": {"HSE06": 0.88, "DD-r²SCAN": 1.24, "HISS": 1.25, "r²SCAN": 0.85}, "emitted_light_eV": {"HSE06": 2.16, "DD-r²SCAN": 2.63, "HISS": 2.67, "r²SCAN": 2.04}, "its_width_at_0_K_eV": {"HSE06": 0.52, "DD-r²SCAN": 0.53, "HISS": 0.54, "r²SCAN": 0.5}, "absorbed_light_that_frees_the_carrier_eV": {"HSE06": 4.59, "DD-r²SCAN": 5.17, "HISS": 5.28, "r²SCAN": 4.33}, "doubts_on_the_cross_section": "An attractive centre often captures much faster through its hydrogen-like states.", "direct_multiphonon_cross_section_at_300_K_cm²": {"HSE06": 2e-24, "DD-r²SCAN": "under 1e-24", "HISS": "under 1e-24", "r²SCAN": 8.3e-24}, "in_HSE06": {"coupling_eV_per_u½Å": 0.044, "coupling_taken_at": "Ga_Al–N_i(0)", "Sommerfeld_factor_at_300_K": 11.0, "coefficient_at_300_K_cm³_per_s": 4.3e-17, "cross_section_cm²": {"150 K": "under 1e-24", "450 K": 8.4e-24}, "its_activation_energy_near_300_K_eV": 0.06}}, "hole_capture": {"reaction": "Ga_Al–N_i(0) + h⁺ → Ga_Al–N_i(+1)", "centre": "neutral", "energy_released_eV": {"HSE06": 2.31, "DD-r²SCAN": 2.86, "HISS": 2.76, "r²SCAN": 1.79}, "Marcus's_barrier_eV": {"HSE06": 0.25, "DD-r²SCAN": 0.49, "HISS": 0.41, "r²SCAN": 0.09}, "emitted_light_eV": {"HSE06": 1.0, "DD-r²SCAN": 1.47, "HISS": 1.34, "r²SCAN": 0.58}, "its_width_at_0_K_eV": {"HSE06": 0.61, "DD-r²SCAN": 0.64, "HISS": 0.66}, "absorbed_light_that_frees_the_carrier_eV": {"HSE06": 3.44, "DD-r²SCAN": 4.02, "HISS": 3.95, "r²SCAN": 2.86}, "direct_multiphonon_cross_section_at_300_K_cm²": {"HSE06": 4e-18, "DD-r²SCAN": 4e-20, "HISS": 3.1e-19, "r²SCAN": 8.7e-17}, "its_range_among_the_hybrids_in_decades": 2.0, "in_HSE06": {"coupling_eV_per_u½Å": 0.0071, "coupling_taken_at": "Ga_Al–N_i(+1)", "Sommerfeld_factor_at_300_K": 1.0, "coefficient_at_300_K_cm³_per_s": 3.7e-11, "cross_section_cm²": {"150 K": 2.9e-18, "450 K": 6.6e-18}, "its_activation_energy_near_300_K_eV": 0.03}}, "agreement_between_methods": {"the_level_lies": {"in the gap's lower half": "HSE06, DD-r²SCAN, HISS and r²SCAN"}, "the_lower_barrier_on_the_curves_is": {"the hole's": "HSE06, DD-r²SCAN, HISS and r²SCAN"}, "the_electron's_capture_is": {"inverted": "HSE06, DD-r²SCAN, HISS and r²SCAN"}, "the_hole's_capture_is": {"inverted": "HSE06, DD-r²SCAN, HISS and r²SCAN"}, "range_of_λ_among_the_hybrids_as_percent_of_its_mean": 7}, "atoms_in_HSE06": {"orbital_that_takes_the_carrier": "By Löwdin's projections at x = 0.5 and one k-point, which can make like atoms differ, it has 50% on N2 (mostly p) and 21% on N1 (mostly p), and 1% on the half of the atoms that is furthest from the defect.", "bonds_and_near_distances_that_change_most_Å_from_+1_to_0": ["Al3–N2 2.774 → 2.201", "Al3–N6 1.896 → 2.031", "N1–N2 1.258 → 1.352", "N1–Ga1 1.959 → 1.880", "Al2–N2 1.884 → 1.831", "Al1–N1 1.903 → 1.851"], "columns": "atom | place at x = 0, in Å from the defect's middle | move to x = 1, in Å | moments at x = 0 and 1, in μB | Bader charges likewise", "nearest_atoms": ["N1 | 0.71 -0.41 -0.53 | -0.01 0.01 0.10 | 0.76 0.52 | -0.78 -1.00", "Ga1 | -0.71 0.41 0.53 | 0.00 0.00 -0.03 | 0.06 0.02 | 1.68 1.68", "N2 | 1.56 -0.91 0.25 | -0.11 0.05 0.35 | 0.71 0.23 | -0.96 -1.43", "N3 | -2.10 -0.67 -0.14 | -0.03 0.00 0.00 | 0.03 0.01 | -2.25 -2.27", "N4 | -0.48 2.16 -0.14 | -0.01 0.04 0.00 | 0.03 0.01 | -2.24 -2.27", "Al1 | 1.04 -0.61 -2.40 | 0.01 -0.01 0.16 | 0.06 0.03 | 2.49 2.48", "N5 | -0.44 0.25 2.42 | -0.05 0.03 -0.01 | 0.00 0.00 | -2.25 -2.27", "Al2 | 1.17 -2.72 0.62 | 0.02 0.05 0.01 | 0.05 0.03 | 2.48 2.48", "Al3 | 1.13 -0.66 2.98 | 0.01 -0.01 -0.21 | 0.01 0.00 | 2.49 2.50"]}, "curves_in_HSE06": {"columns": "x | Q in u½Å | the cell's energy in eV above its own minimum, of Ga_Al–N_i(+1) | of Ga_Al–N_i(0). Brackets mark a point that the curve leaves out, as one charge's electrons are changing their state there or before it, and a dash one that wasn't obtained.", "points": ["-1.57 | -3.58 | 2.606 | (4.893)", "-1.15 | -2.62 | 1.399 | 3.504", "-0.75 | -1.70 | 0.596 | 2.437", "-0.36 | -0.81 | 0.138 | 1.580", "0.00 | 0.00 | 0.000 | 0.929", "0.25 | 0.57 | 0.069 | 0.555", "0.50 | 1.14 | 0.276 | 0.264", "0.75 | 1.71 | 0.621 | 0.071", "1.00 | 2.28 | 1.104 | 0.000", "1.36 | 3.10 | 2.051 | 0.188", "1.62 | 3.70 | 2.987 | 0.659", "1.85 | 4.23 | (3.936) | 1.475", "2.06 | 4.69 | – | 2.691"]}, "host_crystal": {"primitive_cell_Å": ["3.1071 0.0000 0.0000", "-1.5536 2.6908 0.0000", "0.0000 0.0000 4.9789"], "supercell_matrix": [[-4, 0, 0], [1, -2, 2], [2, 5, 0]], "nearest_image_Å": 12.4, "means_over_directions_in_r²SCAN": {"optical_permittivity": 4.24, "static_permittivity": 8.23, "mean_longitudinal_optical_phonon_meV": 113}, "masses_of_one_band_and_valley_in_HSE06": {"electron": {"density_of_states": 0.3, "harmonic_mean": 0.3}, "hole": {"density_of_states": 1.6, "harmonic_mean": 0.64}}}, "notes_on_the_results": {"notes_with_values_in_HSE06_unless_they_name_another_method": ["This Ga_Al–N_i(0) lies 0.03 eV above the lowest that was found at that charge. The level between the two charges' lowest states is at 2.28 eV from the valence band's edge.", "In the search for starts this pair at 0 lay above its separated parts at every Fermi level, so there it isn't bound, and would last only while they can't move.", "In DD-r²SCAN and HISS the bound on the electron's barrier holds only on this straight line. Two parabolas with the mean relaxation energy would cross at under half that height, so a bent path may be far lower."]}, "run_times": ["HSE06 relaxation and search for lower electronic states in our DFT code, 3 runs (161 atoms): 22 to 24 s each on one H100.", "HSE06 in our DFT code: both charges' relaxations, the points of both curves, and the searches for lower electronic states (161 atoms): 180 s on one H100.", "HSE06 relaxation of the perfect supercell, and band edges in the primitive cell, in our DFT code (160 atoms): 16 s on one H200.", "HSE06 electron–phonon couplings with the band edges in our DFT code (161 atoms): 96 s on one H100.", "DD-r²SCAN in our DFT code: both charges' relaxations, the points of both curves, and the searches for lower electronic states (161 atoms): 186 s on one H100.", "DD-r²SCAN relaxation of the perfect supercell, and band edges in the primitive cell, in our DFT code (160 atoms): 17 s on one H200.", "HISS in our DFT code: both charges' relaxations, the points of both curves, and the searches for lower electronic states (161 atoms): 238 s on one H100.", "HISS relaxation of the perfect supercell, and band edges in the primitive cell, in our DFT code (160 atoms): 34 s on one H200.", "r²SCAN in our DFT code: both charges' relaxations, the points of both curves, and the searches for lower electronic states (161 atoms): 684 s on 32 vCPUs (AMD EPYC 9755).", "r²SCAN relaxation of the perfect supercell, and band edges in the primitive cell, in our DFT code (160 atoms): 12 s on one H200."]}